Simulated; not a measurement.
{"formula": "Sc6GeTe2Se3", "space_group": "C2/m", "property": "relaxed structure and formation energy", "method": {"name": "r²SCAN", "program": "dft", "known_error": "On compounds other than oxides and halides in our tests, it missed measured formation enthalpies by 0.06 eV per atom and volumes by 1.6% on average. Its competing phases and elements may have used any of our builds. Put on one zero, their energies agreed within 0.13 meV per atom in nine of ten, but about one magnetic run in fifty ended in another state."}, "notes": ["A learned potential took the relaxation's first steps, and DFT finished it. No distortion of lower symmetry was looked for, except any that an order of spins or orbitals brings, so the crystal may be unstable against one.", "The values with spin–orbit coupling rest on a further run, with no atom moved. All the others leave it out.", "The hull is built from a list of measured and predicted phases of these elements, in the same method. Most of those were relaxed by a learned potential and then loosely by DFT, which in a few left the potential's cell as it was.", "In our tests the cohesive energies of 22 transition metals missed by 0.4 eV per atom on average, and a compound carries its elements' errors in proportion.", "The states at the Fermi level are averaged over about 0.1 eV.", "A label such as Sc1 counts that element's sites, in the structure's order.", "Our list of phases has no other structure of this formula, so none was compared."], "structure": {"cell": {"a": 6.913, "b": 11.961, "c": 6.853, "beta": 109.58}, "sites": [["Sc", "4i", 0.2134, 0, 0.7356], ["Sc", "8j", 0.2367, 0.1511, 0.2593], ["Ge", "2a", 0, 0, 0], ["Te", "4g", 0, 0.335, 0], ["Se", "2d", 0, 0.5, 0.5], ["Se", "4h", 0, 0.1756, 0.5]], "relaxed_in": "r²SCAN", "before_relaxation": {"source": "a calculated one from the Alexandria database", "space_group": "C2/m", "cell": {"a": 6.925, "b": 11.982, "c": 6.871, "beta": 109.59}, "sites": [["Sc", "4i", 0.2129, 0, 0.7329], ["Sc", "8j", 0.2375, 0.1516, 0.2608], ["Ge", "2a", 0, 0, 0], ["Te", "4g", 0, 0.3352, 0], ["Se", "2d", 0, 0.5, 0.5], ["Se", "4h", 0, 0.1764, 0.5]]}}, "values": {"formation_energy_eV_per_atom": -1.528, "energy_above_hull_meV_per_atom": 36, "cohesive_energy_eV_per_atom": 4.88, "band_gap_eV": 0.0, "states_at_fermi_level_per_eV_per_atom": 0.49, "unenhanced_sommerfeld_coefficient_mJ_per_K2_per_mol_of_atoms": 1.16, "density_g_per_cm3": 5.19, "volume_Å3_per_atom": 22.24, "magnetic_order": "none", "formation_energy_with_spin_orbit_eV_per_atom": -1.524, "band_gap_with_spin_orbit_eV": 0.0, "states_at_fermi_level_with_spin_orbit_per_eV_per_atom": 0.49, "dimensions_of_bonding": 3, "is_polar": false, "nearest_neighbours_Å": {"Sc–Ge": 2.67, "Sc–Se": 2.7, "Sc–Te": 2.94}, "neighbours": {"Sc1": "1 Ge at 2.69 Å, 3 Se (2 at 2.76 and 1 at 2.95 Å), 2 Te at 2.95 Å and 3 Sc (1 at 3.57 and 2 at 3.61 Å)", "Sc2": "1 Ge at 2.67 Å, 3 Se (2 at 2.70 and 1 at 2.88 Å), 2 Te at 2.94 and 2.95 Å and 2 Sc at 3.61 Å", "Ge": "6 Sc (4 at 2.67 and 2 at 2.69 Å) [octahedron, angles 84 to 96°]", "Te": "6 Sc (2 at 2.94 and 4 at 2.95 Å)", "Se1": "6 Sc (4 at 2.70 and 2 at 2.95 Å)", "Se2": "6 Sc (2 at 2.70, 2 at 2.76 and 2 at 2.88 Å)"}, "lowest_mixture_of_other_formulas": [{"formula": "Sc2TeSe", "space_group": "P6_3/mmc", "share_of_atoms": 0.518, "formation_energy_eV_per_atom": -1.611, "structure_is_by_analogy": true}, {"formula": "Sc3GeSe2", "space_group": "Immm", "share_of_atoms": 0.333, "formation_energy_eV_per_atom": -1.603, "structure_is_from": "OQMD"}, {"formula": "Sc8Ge3Te4Se", "space_group": "R-3m", "share_of_atoms": 0.148, "formation_energy_eV_per_atom": -1.312, "structure_is_from": "Alexandria"}], "energy_above_that_mixture_meV_per_atom": 36}, "notes_on_the_results": {"notes": ["Through its 2 Te and 3 Se, each Sc shares edges with 8 Sc, and corners with 9 Sc (Sc–Se/Te–Sc 83 to 180°). That count leaves out Ge.", "The formation energy is relative to hcp Sc (ferromagnetic in r²SCAN, unlike the real metal; the moments lower that metal by about 40 meV per Sc atom), diamond Ge, trigonal Te and trigonal Se.", "No lower state came from starting with parallel or opposed spins."]}, "run_times": {"relaxation_and_ground_state": ["The learned potential PET-MAD, first guess at the structure, which DFT may not use (12 atoms): 16 s on 4 vCPUs (AMD EPYC).", "r²SCAN single point, 3 runs (12 atoms): from 16 s (5×5×5 k-mesh, light settings) to 24 s (150 k-points, light settings) on 4 vCPUs (AMD EPYC), summing to 57 s.", "r²SCAN single point, 9 runs: from 8 s (12 atoms, 5×5×5 k-mesh, spin-polarised, light settings) to 20 s (24 atoms, 75 k-points, spin-polarised, light settings) on 16 vCPUs (AMD EPYC), summing to 2.0 min.", "r²SCAN relaxation (12 atoms, 160 k-points, 5 steps): 16 s on 16 vCPUs (AMD EPYC).", "r²SCAN single point with band energies (12 atoms, 192 k-points, bands at 272 k-points): 20 s on 16 vCPUs (AMD EPYC).", "r²SCAN single point with density of states (12 atoms, 80 k-points, 640-point k-mesh for the density of states): 16 s on 16 vCPUs (AMD EPYC).", "r²SCAN+SOC single point with density of states (12 atoms, 80 k-points, 640-point k-mesh for the density of states): 66 s on 16 vCPUs (AMD EPYC).", "Together these used 68 vCPU-minutes."]}}